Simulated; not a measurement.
{"formula": "Tl2MnBr5", "space_group": "P4/mmm", "property": "magnetic ground state among collinear orders", "method": {"name": "r²SCAN+U+rVV10 (U = 1.7 eV on Mn)", "program": "dft", "known_error": "On oxides and halides with a U in our tests, it told rightly whether a magnet has a net moment or is an antiferromagnet in 158 of 184, missed measured ordered moments by 0.3 μB on average, and gave an order to 10 of 11 that really have none. Its competing phases and elements may have used any of our builds. Put on one zero, their energies agreed within 0.13 meV per atom in nine of ten, but about one magnetic run in fifty ended in another state."}, "notes": ["The moments are spins alone, and a site's is that within a sphere whose radius is about 0.4 of its atom's shortest bond.", "A label such as Br2 counts that element's sites, in the structure's order.", "The values with spin–orbit coupling rest on a further run, with no atom moved and the spins started along c. All the others leave it out.", "The polarisation is averaged over about 0.1 eV."], "caution": "Some of these results are doubtful; see the notes after them.", "values": {"magnetic_order": "ferromagnetic", "kind_of_order_is_decided_in_this_method": true, "net_moment_μB_per_formula_unit": 4.0, "magnetisation_T": 0.18, "site_moments_μB": {"Mn": 4.08, "Br2": -0.07}, "spin_polarisation_at_fermi_level_percent": 100, "whole_band_gap_of_the_insulating_spin_eV": 2.97, "with_spin_orbit": {"sizes_of_spin_moments_μB": {"Mn": 4.09}, "net_spin_moment_μB_per_formula_unit": 4.01}, "without_it_on_the_same_k_points": {"sizes_of_spin_moments_μB": {"Mn": 4.08}, "net_spin_moment_μB_per_formula_unit": 4.0}, "list_of_orders": [{"order": "parallel spins", "energy_meV_per_magnetic_atom": 0}, {"order": "spins opposed in none of the Mn–Mn pairs at 5.10 Å and half at 7.14 Å", "energy_meV_per_magnetic_atom": 44}, {"order": "spins opposed in all of the Mn–Mn pairs at 5.10 Å and all at 7.14 Å", "energy_meV_per_magnetic_atom": 52}, {"order": "spins opposed in half of the Mn–Mn pairs at 5.10 Å and none at 7.14 Å", "energy_meV_per_magnetic_atom": 54}]}, "structure": {"cell": {"a": 7.149, "c": 5.084}, "sites": [["Tl", "2e", 0, 0.5, 0.5], ["Mn", "1a", 0, 0, 0], ["Br", "1b", 0, 0, 0.5], ["Br", "4j", 0.2507, 0.2507, 0]], "relaxed_in": "r²SCAN+U+rVV10 (U = 1.7 eV on Mn)", "starting_structure": "a calculated one, made by putting other elements into a structure from the Materials Project or the Crystallography Open Database and relaxing it with the learned potential PET-OMat"}, "ground_state": {"method": "r²SCAN+U+rVV10", "program": "dft", "energy_above_hull_meV_per_atom": 98}, "notes_on_the_results": {"notes": ["By their coarse meshes of k-points, the list's energies can be several meV off.", "The pairs that Br bridges at over 140° are Mn–Br–Mn at 5.08 Å (180°).", "This is the lowest state found from nine collinear starts. The list's distances and energies, per Mn, are from rougher runs with fewer k-points, on the structure relaxed from parallel spins. With the two compared states relaxed and with the full k-points, the best other state (spins opposed in all of the pairs at 5.10 Å and all at 7.14 Å) lies 26 meV per Mn higher. The list leaves out further states, from +65 up.", "The best other state, which lay at +52 meV per Mn in the rougher runs, has relaxed into a structure that differs from the ground state's by a strain of up to 2.7% and shifts of up to 0.02 Å. A start with parallel spins that is relaxed from there reaches no clearly lower form.", "The Mn ions lie on a symmetry axis and, by a rough count from the net moment, may have their d level partly filled. Uniform strains that split it led to no clearly lower state, but no run started from a Jahn–Teller distortion that alternates from ion to ion. So r²SCAN+U+rVV10 could have missed a gap that needs such a distortion, or an order of the orbitals or charges.", "The electrons with a U may settle in several states, and this is the lowest that a search found in this cell.", "It is a half-metal, with its gap in the minority spin.", "The crystal comes out as a metal with its U, which suits insulators: a U favours moments, and an order of charges or orbitals that would open a gap can be missed."]}}